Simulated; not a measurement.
{"formula": "Sb8Te9", "space_group": "R-3m", "property": "phonon-limited electrical resistivity", "method": {"name": "An attempt at harmonic phonons and their coupling to the electrons by linear response in PBEsol, with spin–orbit coupling", "program": "dft", "known_error": "In our tests on 16 heavy metals it gave 0.6 to 1.3 times the measured resistivities, and typically 0.85 times."}, "notes": ["It's in PBEsol since we don't run r²SCAN's linear response with spin–orbit coupling."], "caution": "Some of these results are doubtful; see the notes after them.", "structure": {"cell": {"a": 4.293, "c": 103.94}, "sites": [["Sb", "6c", 0, 0, 0.1179], ["Sb", "6c", 0, 0, 0.174], ["Sb", "6c", 0, 0, 0.3523], ["Sb", "6c", 0, 0, 0.4133], ["Te", "3a", 0, 0, 0], ["Te", "6c", 0, 0, 0.0637], ["Te", "6c", 0, 0, 0.2343], ["Te", "6c", 0, 0, 0.2981], ["Te", "6c", 0, 0, 0.4676]], "relaxed_in": "r²SCAN+rVV10", "starting_structure": "a measured one from the Crystallography Open Database"}, "values": {"resistivity_300K_microohm_cm": null}, "ground_state": {"method": "r²SCAN+rVV10", "program": "dft", "energy_above_hull_meV_per_atom": 0, "magnetic_order": "none"}, "notes_on_the_results": {"notes": ["No value is given. On its mesh of k-points, and without spin–orbit coupling, PBEsol gives it a gap of about 0.1 eV, so the linear response wasn't started. The crystal may be a semiconductor, or a semimetal whose small pockets that mesh misses.", "The run wasn't on the structure given, but on the one to which it relaxes again in PBEsol without dispersion forces or spin–orbit coupling.", "The remaining notes are on the crystal's structure and ground state.", "The ground state's bands, in r²SCAN+rVV10, touch or overlap only slightly, and that functional can close a real gap.", "Spin–orbit coupling takes the ground state's density of states at the Fermi level from 0.01 to 0.03 per eV per atom."]}, "run_times": {"this_property": ["PBEsol single point (17 atoms, 49 k-points): 8 s on 4 vCPUs (AMD EPYC).", "PBEsol relaxation, 2 runs (17 atoms): 8 s (49 k-points, 7 steps) and 8 s (100 k-points, 4 steps) on 16 vCPUs.", "Together these used 4.8 vCPU-minutes."]}}